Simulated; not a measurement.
{"formula": "FrPbCl3", "space_group": "P4/mbm", "property": "band gap", "method": {"name": "HSE06, without phonons or spin–orbit coupling, but for the values that name the coupling", "program": "dft", "known_error": "In our tests on 56 compounds of Tl, Pb or Bi, HSE06 without spin–orbit coupling missed the measured gap by 0.5 eV on average, and was usually too wide."}, "notes": ["The change that spin–orbit coupling makes to the gap is from HSE06 made self-consistent with it.", "If this is a halide perovskite, its gap with the coupling is far too narrow: in our tests by 0.5 eV with germanium, and in static cubic cells by 1.1 to 2.1 with tin and 1.5 with lead.", "The remaining notes are on the crystal's structure and ground state.", "Nearly all the compounds of Fr from which the hull is built are copies of like elements' compounds, so a missing competing phase is likelier than usual."], "structure": {"cell": {"a": 7.863, "c": 5.714}, "sites": [["Fr", "2c", 0, 0.5, 0.5], ["Pb", "2a", 0, 0, 0], ["Cl", "2b", 0, 0, 0.5], ["Cl", "4g", 0.1997, 0.6997, 0]], "relaxed_in": "r²SCAN+rVV10", "starting_structure": "a guess, made by putting other elements into another crystal's structure, with its cell estimated from like compounds, by learned potentials and a fit to DFT's volumes"}, "values": {"band_gap_eV": 2.86, "gap_type": "direct", "valence_top_at": "Z", "conduction_bottom_at": "Z", "least_direct_gap_eV": 2.86, "band_gap_with_spin_orbit_eV": 1.72, "least_direct_gap_with_spin_orbit_eV": 1.72}, "ground_state": {"method": "r²SCAN+rVV10", "program": "dft", "energy_above_hull_meV_per_atom": 2, "band_gap_eV": 2.49, "band_gap_with_spin_orbit_eV": 1.36, "magnetic_order": "none"}, "run_times": {"this_property": ["HSE06 single point with band energies (10 atoms, 36 k-points, bands at 1 k-point): 14 s on 32 vCPUs (Intel Xeon).", "HSE06 single point with band energies (10 atoms, 3×3×3 k-mesh, bands at 1 k-point): 13 s on 16 vCPUs (Intel Xeon).", "HSE06+SOC single point with band energies (10 atoms, 3×3×3 k-mesh, bands at 1 k-point): 7.5 min on 32 vCPUs (Intel Xeon).", "Together these used 4.2 vCPU-hours."]}}